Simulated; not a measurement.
{"formula": "SrFe2F6", "space_group": "C2/m", "property": "band gap", "method": {"name": "HSE06, without phonons or spin–orbit coupling", "program": "dft", "known_error": "In our tests on 44 magnetic insulators of 3d metals, HSE06 missed the measured gap, mostly an edge of absorption, by 0.7 eV on average, and was usually too wide."}, "notes": ["The least direct gap is taken within one spin.", "Excitations within a partly filled d shell can absorb light far below this gap.", "Coordinates of k are in the reciprocal axes of the conventional cell.", "The remaining notes are on the crystal's structure and ground state.", "r²SCAN+U can choose the wrong magnetic order, or give one to a crystal that really has none."], "caution": "The crystal's structure or ground state is in some doubt; see the notes after the results.", "values": {"band_gap_eV": 3.42, "gap_type": "between opposite spins", "valence_top_at": "zone-boundary point k = (0, 1, 0)", "conduction_bottom_at": "Γ", "least_direct_gap_eV": 3.86, "least_direct_gap_at": "Γ", "sizes_of_the_largest_moments_within_atomic_spheres_μB": {"Fe": 3.46}}, "structure": {"cell": {"a": 5.323, "b": 9.628, "c": 5.188, "beta": 91.04}, "sites": [["Sr", "2a", 0, 0, 0], ["Fe", "4h", 0, 0.3367, 0.5], ["F", "4i", 0.3623, 0, 0.7228], ["F", "8j", 0.1837, 0.1773, 0.2852]], "relaxed_in": "r²SCAN+U (U = 2.5 eV on Fe)", "starting_structure": "a calculated one from the Open Quantum Materials Database"}, "ground_state": {"method": "r²SCAN+U", "program": "dft", "energy_above_hull_meV_per_atom": 41, "band_gap_eV": 2.76, "magnetic_order": "ferromagnetic", "kind_of_order_is_decided_in_this_method": false}, "notes_on_the_results": {"notes": ["The valence top is in the minority spin, and the conduction bottom in the other.", "The remaining notes are on the crystal's structure and ground state.", "The magnetic order is undecided, since the lowest states are too close to rank with confidence.", "The gap depends on the order: in r²SCAN+U and on the same k-points, another state, with opposed spins and no net moment, has a gap that is 0.17 eV wider."]}, "run_times": {"this_property": ["HSE06 single point (9 atoms, 4×4×4 k-mesh, spin-polarised): 31 s on 16 vCPUs (Intel Xeon)."]}}